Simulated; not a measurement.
{"formula": "La12Co6Si", "space_group": "Im-3", "property": "orbital make-up of the electronic states", "method": {"name": "r²SCAN, with Löwdin's projections of the states", "program": "our DFT code", "known_error": "In our tests on 61 crystals, our DFT code and VASP agreed within 0.05 eV on a centre and 1 point on a share nine times in ten, but another choice of orbitals often changes a share by 10 to 60% of itself, and typically moves a centre by 0.1 eV, or by 0.3 for an early metal's d and 0.7 for a metal's p."}, "notes": ["Our DFT code projects the states on free atoms' orbitals, made orthogonal by Löwdin's method, and our own script averages over energy, so counts and shares are approximate.", "A shell's centre is the mean energy of the middle 80% of its filled states, over all its element's atoms, and its marks are the means around their 10% and 90% points. Its count includes its share of the bonds, so a formally empty shell has one too.", "Energies are from the Fermi level, and states are counted down to −12 eV, or −17 for La 5d and Si 3p. A shell may have gaps between its marks, so its centre is a mean and needn't be a level. Weight in a distant band can pull a mark far out, and the centre too.", "Densities of states are of both spins, and are converged to about 5%, except beside narrow peaks and in dips. Those at the Fermi level are averaged over about 0.1 eV, so beside a steep edge they take in its tail.", "The rest of the states lies in shells that aren't named, such as most elements' outer s, or in no orbital, as between the atoms. Most metals' empty p shells aren't projected on, so their neighbours' counts and shares take in part of that weight.", "The d shell of La is wide enough to take in part of the neighbours' states, so its weight in the filled states and at the Fermi level can be too high.", "The f shell of La is empty in the free atom, so its count is mixed in from other states, and its weight in the filled states and at the Fermi level depends much on the projection.", "The remaining notes are on the crystal's structure and ground state.", "r²SCAN puts the magnetic metals Cr, Fe and Co too low in energy beside many of their compounds, so one that has been made can seem unstable, most of all where that element is among its competing phases.", "r²SCAN can give a metal moments that are too large, or that the real one lacks, and can choose the wrong order."], "caution": "The crystal's structure or ground state is in some doubt; see the notes after the results.", "structure": {"cell": {"a": 10.118}, "sites": [["La", "24g", 0, 0.1895, 0.3068], ["Co", "12e", 0.112, 0, 0.5], ["Si", "2a", 0, 0, 0]], "relaxed_in": "r²SCAN", "starting_structure": "a calculated one from the Alexandria database"}, "values": {"filled_shells": {"La 5d": {"electrons_per_atom": 2.3, "centre_eV": -1.56, "lower_mark_eV": -3.1, "upper_mark_eV": -0.4}, "La 4f": {"electrons_per_atom": 0.2, "centre_eV": -1.2, "lower_mark_eV": -2.5, "upper_mark_eV": -0.3}, "Co 3d": {"electrons_per_atom": 7.9, "centre_eV": -1.72, "lower_mark_eV": -2.8, "upper_mark_eV": -0.6}, "Si 3p": {"electrons_per_atom": 3.1, "centre_eV": -1.63, "lower_mark_eV": -2.5, "upper_mark_eV": -0.5}}, "states_at_the_fermi_level_per_eV_per_atom": 0.66, "mean_states_per_eV_per_atom_in_ranges_from_the_fermi_level": {"−1.5 to 0 eV": 1.37, "−0.3 to 0 eV": 0.71, "0 to 0.3 eV": 0.77, "0 to 1.5 eV": 1.3}, "shares_at_the_fermi_level_percent": {"La 5d": 54, "Co 3d": 24, "La 4f": 6, "Si 3p": 2, "the rest": 15}, "states_at_the_fermi_level_per_eV_per_atom_of_its_element": {"La 5d": 0.56, "La 4f": 0.059, "Co 3d": 0.5, "Si 3p": 0.21}}, "ground_state": {"method": "r²SCAN", "program": "our DFT code", "energy_above_hull_meV_per_atom": 98, "magnetic_order": "ferrimagnetic", "kind_of_order_is_decided_in_this_method": false}, "notes_on_the_results": {"notes": ["Within 1.5 eV of the Fermi level the density of states, per eV and atom and averaged over about 0.1 eV, is highest (2.00) at −1.25 eV. It stays above half of that from −2.83 to −0.33 eV, which reaches beyond those 1.5 eV. Within 1.5 eV of the Fermi level it is lowest (0.65) at −0.05 eV.", "The remaining notes are on the crystal's structure and ground state.", "The magnetic order is undecided, since the lowest states are too close to rank with confidence.", "A non-collinear magnetic order, of which none was calculated, is likely to be lower.", "In its magnetic order, a distortion strains the crystal by up to 0.3% and shifts atoms by up to 0.02 Å, which is averaged out in the structure that is given."]}, "run_times": {"this_property": ["Our DFT code, r²SCAN single point with density of states (19 atoms, 5×5×5 k-mesh, 9×9×9 k-mesh for the density of states, spin-polarised): 5.0 min on 16 vCPUs (Intel Xeon)."]}}